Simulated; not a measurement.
{"property": "capture of carriers at a defect's level", "host": "α-quartz SiO₂", "formula": "SiO2", "space_group": "P3_221", "defect": "Os on a site of Si", "symbol": "Os_Si", "level": "(+2/+1)", "series": ["Capture at the levels of Os_Si in α-quartz SiO₂", "Capture at the (+2/+1) level of Os_Si in α-quartz SiO₂, alone and with a neighbouring defect", "Capture at the (+2/+1) level of defects on a site of Si in α-quartz SiO₂", "Capture at the (+2/+1) level of Os on a cation's site, in several hosts"], "method": "Every value is calculated by DFT, and not measured, in our plane-wave PAW DFT code. Each is under its method's name: the screened hybrid HSE06; DD-r²SCAN, which is r²SCAN with a share of 1/ε∞ = 0.417 of unscreened exact exchange; the middle-range hybrid HISS; or plain r²SCAN, whose gap is too narrow. The cell has 144 sites, on r²SCAN's lattice, with one mean-value k-point and smooth cutoffs centred on 510 eV (HSE06 and HISS) and 540 eV (DD-r²SCAN and r²SCAN). Each charge's start came from a search of many sites, shapes and spins in r²SCAN and HSE06. HSE06 relaxed those starts. To find two states that a downhill path joins, one charge's structure is then given the other charge and relaxed. Each method relaxed both states at those spins, and followed each along the line through the minima, with closed shells kept unpolarised. Lower electronic states were searched for at both minima's structures, and not at the other points. The points take a looser SCF tolerance than the default, which moved a test's energy by under 0.2 meV. Where the carrier leaves its orbital on the defect, the difference of the two curves is extended as a straight line. Levels have Kumagai and Oba's correction (Phys. Rev. B 89, 195205), and count from that method's own band edges. The ions beyond the cell are added, as a second vibration that a point charge displaces, to the relaxation energies, Huang–Rhys factors, light, barriers and cross-sections. Cross-sections follow Alkauskas, Yan and Van de Walle (Phys. Rev. B 90, 075202), on each method's anharmonic curves. All take HSE06's electron–phonon coupling with the bands within 26 meV of the edge, uncorrected for the cell's charge, and a point charge's Sommerfeld factor at HSE06's harmonic mean mass. That analysis is by our own code. There is no spin–orbit coupling, dispersion term, vibrational entropy or narrowing of the gap by vibrations.", "lab_check": {"result": "This kind missed most of the marks that were set before it was compared with measurements. Only its levels passed. The figures are HSE06's, mostly for Si, Ge and GaN, and no gate oxide or silicon nitride was checked.", "levels": "Passed in HSE06 and DD-r²SCAN, and missed in the other two. 55 of 57 were found, and missed by 0.13 eV on average (10% of the gap), and by up to 0.67. DD-r²SCAN's missed by 0.13, HISS's by 0.18 and r²SCAN's by 0.28. Differences within a host missed by 0.14 eV, which is 90% of their mean size, though those over 0.2 eV had the right sign in 93% of pairs. The only three in oxides (Ga₂O₃ and ZnO) were all about 0.4 eV too shallow (34 to 71% of their depth). HSE06's gaps of GaN and AlN are 8% too narrow, and the other hybrids' 5 to 16% too wide. Oxides' gaps may be further off.", "relaxation_energies": "Missed. 20 were too large by 0.17 eV on average (53% of the measured mean), as an offset and not a factor, and the other hybrids' were larger still. In GaN about 0.07 eV of that comes from how the measured ones are defined. Changes within a host were good to 28%, and those over 0.1 eV had the right sign in 96% of pairs. Ten phonon energies were 37% too low, largely as they leave out the ions beyond the cell.", "light": "Missed. All 16 energies were too low, by 0.45 eV on average (17%; DD-r²SCAN's missed by 12% and HISS's by 11%) and by up to 1.3 in ZnO, though changes over 0.2 eV within a host all had the right sign. Ten widths in GaN were within 11% on average, but their order was unreliable.", "cross_sections": "Missed badly. 30 of 44 got a value. The 16 that release under three times their relaxation energy were off by a median factor of 10, and by up to 10⁵. The other 14 were off by a median factor of about 6,000, and by up to 10¹⁰ or more, nearly all too low, as were all 7 at attractive centres.", "barriers": "Missed. The cross-sections' own had a value for only 11, which missed by 0.02 eV on average, or as much as their size. Of the 16 classical barriers on the curves, 8 were under 0.1 eV, and the rest were 0.12 to 2.3 eV. So a high barrier or a small cross-section here doesn't show that the real capture is slow."}, "known_error": "A random sample, of 69 levels of 25 defects, was repeated in HSE06 in a cell about twice as large, at one k-point. In gaps over 2 eV the levels moved by 0.3% of the gap on average, the relaxation energies by 1.5% of their mean and the barriers by 5% of theirs. In narrower gaps those were 1.3%, 7% and 27%, the last mostly in a few cases. Cross-sections typically moved under twofold, but at worst by over 10⁵ (in Ge). By the later, fuller set of those repeats, about one in nine distances between the minima, and one in seven Huang–Rhys factors, moved by 10% or more. Searching 26 crossings in all coordinates changed their barriers by about 20% of their mean, and lowered 5 by over 0.1 eV. In a small cell, VASP's HSE06 repeated 172 sums of the two relaxation energies to 0.3% of their mean in the wider gaps, and to 0.5% in the narrower. In one more it ended in another electronic state, and was 55% higher. A barrier that rests on an extended curve is rough. Searching 47 defects again, with three times the random moves, found a state that was over 0.1 eV lower at 5 of their 154 stable charges (3%), all in oxides.", "definitions": "Q is the mass-weighted distance along the straight line from the higher charge's minimum (x = 0) to the lower's (x = 1). A charge's relaxation energy is its energy at the other's structure above its own minimum. Its phonon energy is from the cell's curvature along Q about that minimum, and its Huang–Rhys factor counts the phonons in its relaxation. A barrier on the curves is the least classical energy at which the two states meet, with the carrier at its band's edge. Tunnelling or a crossing off the line can make a real activation energy far lower, and a repulsive centre's field adds to it. Marcus's is (released − λ)²/4λ, for the mean relaxation energy λ, where the two are within twofold. A capture is inverted if it releases more than the final charge's relaxation energy. Light's energies are vertical ones, between the level and that band's edge. They're given where they lie in the gap and both charges keep the carrier on the defect, and don't show that it glows. A width is at half height, for a Gaussian. It takes one vibration along the line for all those in the cell, and so is narrower than they would give wherever soft and stiff ones both take part. A cross-section is for direct capture by many phonons alone, into one final structure, and is the coefficient over √(3kT/m), with the density-of-states mass. It leaves out capture through excited or hydrogen-like states, other vibrations, Auger capture and light, so a real one can be far larger. The carrier is taken to be in its band, though many oxides trap holes by themselves. A host's atom between the sites, with an empty site beside it, has sometimes just swung aside by about 1 Å, with its bonds whole. A small v is a vacancy.", "notes_with_values_in_HSE06_unless_they_name_another_method": ["Some of these results are doubtful; see the notes after them."], "band_gap_eV": {"HSE06": 7.82, "DD-r²SCAN": 10.58, "HISS": 8.97, "r²SCAN": 6.61}, "level_above_valence_band_eV": {"HSE06": 0.91, "DD-r²SCAN": 2.29, "HISS": 1.32, "r²SCAN": 0.28}, "distance_between_the_minima_u½Å": {"HSE06": 3.41, "DD-r²SCAN": 3.49, "HISS": 3.46, "r²SCAN": 3.57}, "longest_move_of_an_atom_Å": {"HSE06": 0.37, "DD-r²SCAN": 0.37, "HISS": 0.36, "r²SCAN": 0.39}, "part_of_each_relaxation_energy_from_ions_beyond_the_cell_eV": 0.33, "states": [{"charge": 2, "net_spin_μB": 2, "structure_in_HSE06": "One Os lies on a 4-fold site of Si, with 4 O at 1.77 Å.", "relaxation_is_a_rough_one_from_an_extended_curve_in": "r²SCAN", "relaxation_energy_eV": {"HSE06": 1.24, "DD-r²SCAN": 1.36, "HISS": 1.33, "r²SCAN": 1.15}, "phonon_energy_meV": {"HSE06": 25, "DD-r²SCAN": 25, "HISS": 25, "r²SCAN": 23}, "Huang_Rhys_factor": {"HSE06": 39.0, "DD-r²SCAN": 43.0, "HISS": 42.0, "r²SCAN": 39.0}}, {"charge": 1, "net_spin_μB": 1, "structure_in_HSE06": "One Os lies on a 4-fold site of Si, with 4 O at 1.80 to 1.83 Å.", "relaxation_energy_eV": {"HSE06": 1.37, "DD-r²SCAN": 1.47, "HISS": 1.44, "r²SCAN": 1.35}, "phonon_energy_meV": {"HSE06": 31, "DD-r²SCAN": 32, "HISS": 32, "r²SCAN": 29}, "Huang_Rhys_factor": {"HSE06": 36.0, "DD-r²SCAN": 39.0, "HISS": 38.0, "r²SCAN": 37.0}}], "electron_capture": {"reaction": "Os_Si(+2) + e⁻ → Os_Si(+1)", "centre": "attractive", "energy_released_eV": {"HSE06": 6.91, "DD-r²SCAN": 8.29, "HISS": 7.65, "r²SCAN": 6.32}, "barrier_rests_on_an_extended_curve_in": "HSE06, DD-r²SCAN, HISS and r²SCAN", "barrier_on_the_curves_eV": {"HSE06": "over 2.5", "DD-r²SCAN": "over 2.5", "HISS": "over 2.5", "r²SCAN": "over 2.5"}, "Marcus's_barrier_eV": {"HSE06": "over 2.5", "DD-r²SCAN": "over 2.5", "HISS": "over 2.5", "r²SCAN": "over 2.5"}, "emitted_light_eV": {"HSE06": 5.53, "DD-r²SCAN": 6.82, "HISS": 6.21, "r²SCAN": 4.98}, "its_width_at_0_K_eV": {"HSE06": 0.59, "DD-r²SCAN": 0.6, "HISS": 0.59, "r²SCAN": 0.58}, "absorbed_light_that_frees_the_carrier_eV": {"DD-r²SCAN": 9.65}, "doubts_on_the_cross_section": "In HSE06 the capture releases over three times its relaxation energy, where one vibration gives far too little, and other routes usually take over. An attractive centre often captures much faster through its hydrogen-like states.", "direct_multiphonon_cross_section_at_300_K_cm²": {"HSE06": "under 1e-24", "DD-r²SCAN": "under 1e-24", "HISS": "under 1e-24", "r²SCAN": "under 1e-24"}, "in_HSE06": {"coupling_eV_per_u½Å": 0.12, "coupling_taken_at": "Os_Si(+1)", "Sommerfeld_factor_at_300_K": 51.0}}, "hole_capture": {"reaction": "Os_Si(+1) + h⁺ → Os_Si(+2)", "centre": "repulsive", "energy_released_eV": {"HSE06": 0.91, "DD-r²SCAN": 2.29, "HISS": 1.32, "r²SCAN": 0.28}, "barrier_on_the_curves_eV": {"HSE06": 0.03, "HISS": 0.0}, "Marcus's_barrier_eV": {"HSE06": 0.03, "DD-r²SCAN": 0.14, "HISS": 0.0, "r²SCAN": 0.19}, "emitted_light_eV": {"DD-r²SCAN": 0.93}, "its_width_at_0_K_eV": {"DD-r²SCAN": 0.61}, "absorbed_light_that_frees_the_carrier_eV": {"HSE06": 2.29, "DD-r²SCAN": 3.76, "HISS": 2.76, "r²SCAN": 1.63}, "doubts_on_the_cross_section": "The coupling along the line is very weak, as it is where symmetry forbids it, so other vibrations, or a band just past the edge, may carry the capture. In HSE06 the curves cross close to the minimum at which the coupling was taken, where a coupling that is linear in the move vanishes, so the cross-section may be off tenfold or more, mostly by being too small. A point charge overstates the repulsion of so heavy or weakly screened a carrier.", "direct_multiphonon_cross_section_at_300_K_cm²": {"HSE06": "under 1e-24", "DD-r²SCAN": "under 1e-24", "r²SCAN": "under 1e-24"}, "in_HSE06": {"coupling_eV_per_u½Å": 0.0025, "coupling_taken_at": "Os_Si(+1)", "Sommerfeld_factor_at_300_K": 4.2e-10}}, "agreement_between_methods": {"the_level_lies": {"in the gap's lower half": "HSE06, DD-r²SCAN, HISS and r²SCAN"}, "the_lower_barrier_on_the_curves_is": {"the hole's": "HSE06, DD-r²SCAN, HISS and r²SCAN"}, "the_electron's_capture_is": {"inverted": "HSE06, DD-r²SCAN, HISS and r²SCAN"}, "the_hole's_capture_is": {"not inverted": "HSE06, HISS and r²SCAN", "inverted": "DD-r²SCAN"}, "range_of_λ_among_the_hybrids_as_percent_of_its_mean": 8}, "atoms_in_HSE06": {"orbital_that_takes_the_carrier": "By Löwdin's projections at x = 0.5 and one k-point, which can make like atoms differ, it has 58% on Os1 (mostly d), 12% on O4 (mostly p), 12% on O3 (mostly p), 6% on O1 (mostly p) and 6% on O2 (mostly p), and 0% on the half of the atoms that is furthest from the defect.", "bonds_and_near_distances_that_change_most_Å_from_+2_to_+1": ["Si1–O4 1.742 → 1.672", "O3–Si2 1.742 → 1.671", "Si4–O1 1.728 → 1.674", "O3–Os1 1.774 → 1.826", "Si3–O2 1.727 → 1.675", "O4–Os1 1.775 → 1.826"], "columns": "atom | place at x = 0, in Å from the defect's middle | move to x = 1, in Å | moments at x = 0 and 1, in μB | Bader charges likewise", "nearest_atoms": ["Os1 | 0.00 0.00 0.00 | -0.03 -0.06 0.00 | 1.10 0.63 | 2.62 2.30", "O1 | 0.05 -1.22 -1.28 | -0.14 -0.07 -0.04 | 0.17 0.08 | -1.10 -1.21", "O2 | -1.06 -0.56 1.30 | 0.00 -0.15 0.04 | 0.18 0.08 | -1.11 -1.21", "O3 | -0.43 1.56 -0.72 | 0.28 -0.07 -0.24 | 0.22 0.09 | -1.08 -1.21", "O4 | 1.57 0.41 0.71 | -0.19 0.20 0.23 | 0.23 0.09 | -1.08 -1.21", "Si1 | 2.60 -0.30 1.93 | -0.11 0.11 -0.03 | 0.01 0.01 | 3.33 3.34", "Si2 | -1.57 2.10 -1.93 | 0.15 -0.06 0.03 | 0.01 0.01 | 3.33 3.34", "Si3 | -2.65 -0.25 1.91 | 0.07 -0.06 -0.01 | 0.01 0.01 | 3.34 3.34", "Si4 | 1.11 -2.43 -1.90 | -0.09 0.03 0.02 | 0.01 0.01 | 3.34 3.34", "O5 | -2.45 3.14 -1.13 | 0.14 -0.08 0.07 | 0.00 0.00 | -1.66 -1.67"]}, "curves_in_HSE06": {"columns": "x | Q in u½Å | the cell's energy in eV above its own minimum, of Os_Si(+2) | of Os_Si(+1). Brackets mark a point that the curve leaves out, as one charge's electrons are changing their state there or before it, and a dash one that wasn't obtained.", "points": ["-1.60 | -5.45 | 2.634 | –", "-1.22 | -4.18 | 1.438 | –", "-0.83 | -2.84 | 0.622 | –", "-0.40 | -1.38 | 0.139 | (1.581)", "0.00 | 0.00 | 0.000 | 1.043", "0.25 | 0.85 | 0.053 | 0.634", "0.50 | 1.71 | 0.217 | 0.302", "0.75 | 2.56 | 0.499 | 0.080", "1.00 | 3.41 | 0.907 | 0.000", "1.33 | 4.55 | 1.655 | 0.160", "1.64 | 5.61 | (2.425) | 0.612", "1.96 | 6.70 | – | 1.405", "2.30 | 7.84 | – | 2.597"]}, "host_crystal": {"primitive_cell_Å": ["4.9192 0.0000 0.0000", "-2.4596 4.2602 0.0000", "0.0000 0.0000 5.4160"], "supercell_matrix": [[-2, 1, 0], [-2, -3, 0], [2, 1, 2]], "nearest_image_Å": 13, "means_over_directions_in_r²SCAN": {"optical_permittivity": 2.4, "static_permittivity": 4.5, "mean_longitudinal_optical_phonon_meV": 124}, "masses_of_one_band_and_valley_in_HSE06": {"electron": {"density_of_states": 0.49, "harmonic_mean": 0.49}, "hole": {"density_of_states": 4.2, "harmonic_mean": 3.0}}}, "notes_on_the_results": {"notes_with_values_in_HSE06_unless_they_name_another_method": ["In the search for starts Os_Si(+2) had another spin within 0.1 eV, so its spin is undecided.", "A level that involves a strongly relaxed state can depend on the cell. "]}, "run_times": ["HSE06 relaxation and search for lower electronic states in our DFT code, 3 runs (144 atoms): 21 to 37 s each on one H200.", "HSE06 in our DFT code: both charges' relaxations, the points of both curves, and the searches for lower electronic states (144 atoms): 186 s on one H200.", "HSE06 relaxation of the perfect supercell, and band edges in the primitive cell, in our DFT code (144 atoms): 15 s on one H200.", "HSE06 electron–phonon couplings with the band edges in our DFT code (144 atoms): 146 s on one H200.", "DD-r²SCAN in our DFT code: both charges' relaxations, the points of both curves, and the searches for lower electronic states (144 atoms): 297 s on one H200.", "DD-r²SCAN relaxation of the perfect supercell, and band edges in the primitive cell, in our DFT code (144 atoms): 14 s on one H200.", "HISS in our DFT code: both charges' relaxations, the points of both curves, and the searches for lower electronic states (144 atoms): 257 s on one H200.", "HISS relaxation of the perfect supercell, and band edges in the primitive cell, in our DFT code (144 atoms): 24 s on one H200.", "r²SCAN in our DFT code: both charges' relaxations, the points of both curves, and the searches for lower electronic states (144 atoms): 737 s on 32 vCPUs (AMD EPYC).", "r²SCAN relaxation of the perfect supercell, and band edges in the primitive cell, in our DFT code (144 atoms): 10 s on 32 vCPUs (AMD EPYC)."]}